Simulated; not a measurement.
{"formula": "FrZnGaF6", "space_group": "Imma", "property": "electric field gradients and quadrupole couplings", "method": {"name": "r²SCAN", "program": "dft", "known_error": "In our tests on 74 crystals, 83 quadrupole couplings of various elements lay typically 10% from the measured ones, and within 25% four times in five, though small ones can be far off."}, "notes": ["The gradients are for atoms at rest. Vzz is the tensor's principal value of largest size. A coupling is the size of eQVzz/h, for the isotope's tabulated quadrupole moment Q (Stone, IAEA, INDC(NDS)-0833, 2021). A site's number counts its element's sites in the structure's order.", "We haven't compared a gradient at Fr with measurement, so the known error doesn't cover it.", "The values leave out spin–orbit coupling.", "The remaining notes are on the crystal's structure and ground state.", "Nearly all the compounds of Fr from which the hull is built are copies of like elements' compounds, so a missing competing phase is likelier than usual.", "The gap of a halide in r²SCAN is typically 25 to 35% too narrow, by our tests."], "values": {"sites": {"Fr": {"Vzz_1e21_V_per_m2": -1.6, "asymmetry": 0.26}, "Zn": {"Vzz_1e21_V_per_m2": -3.92, "asymmetry": 0.09, "isotope": "67Zn", "quadrupole_coupling_size_MHz": 11.6, "highest_NQR_line_MHz": 3.46}, "Ga": {"Vzz_1e21_V_per_m2": 4.84, "asymmetry": 0.05, "Vzz_axis": "towards a neighbouring F", "isotope": "69Ga", "quadrupole_coupling_size_MHz": 20.0, "highest_NQR_line_MHz": 10.0}, "F1": {"Vzz_1e21_V_per_m2": 8.64, "asymmetry": 0.37}, "F2": {"Vzz_1e21_V_per_m2": 11.8, "asymmetry": 0.25}, "F3": {"Vzz_1e21_V_per_m2": 10.5, "asymmetry": 0.29}}}, "structure": {"cell": {"a": 7.298, "b": 7.343, "c": 10.382}, "sites": [["Fr", "4e", 0, 0.25, 0.6231], ["Zn", "4c", 0.25, 0.25, 0.25], ["Ga", "4a", 0, 0, 0], ["F", "4e", 0, 0.25, 0.3225], ["F", "4e", 0, 0.25, 0.9422], ["F", "16j", 0.1835, 0.0479, 0.1215]], "relaxed_in": "r²SCAN", "starting_structure": "a guess, made by putting other elements into another crystal's structure, with its cell estimated from like compounds, by learned potentials and a fit to DFT's volumes"}, "ground_state": {"method": "r²SCAN", "program": "dft", "energy_above_hull_meV_per_atom": 0, "magnetic_order": "none"}, "notes_on_the_results": {"notes": ["Among the atoms of Ga, Vzz lies along 2 different directions.", "By Löwdin's projections, Ga's p orbital along the axis of Vzz holds 0.37 electrons, and the two across it 0.38 each on average. These counts move charge from anions to cations, so they compare only between sites with like neighbours, and to about 0.03 electron. In our tests an imbalance of under 0.2 electron followed the gradient poorly."]}, "run_times": {"this_property": ["r²SCAN single point with electric field gradients (18 atoms, 5×5×5 k-mesh): 30 s on 4 vCPUs (Intel Xeon).", "r²SCAN single point (18 atoms, 5×5×5 k-mesh): 34 s on 4 vCPUs (Intel Xeon).", "Together these used 4.3 vCPU-minutes."]}}